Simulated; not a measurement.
{"formula": "La3YO6", "space_group": "Ia-3", "property": "point defect", "of": {"defect": "Cl on O's site"}, "method": {"name": "r²SCAN supercell at one k-point, searched from several starting structures in PBEsol, corrected for its size, and set against HSE06's band edges, with the energies of the states that are stable or nearly so from a larger supercell of 160 atoms", "program": "VASP 6.6.1, with our DFT code for the band edges and the permittivity, and pydefect 0.10.1 for the correction", "known_error": "Twenty donors' levels were 0.15 eV from measured ones on average, but the seven deeper than 0.1 eV were 0.4 off and the worst 1.4; formation energies were 0.5 eV off for Schottky and Frenkel pairs, nearly all in halides, and a like calculation of neutral oxygen vacancies was 0.8 eV off; those tests had no larger supercell."}, "notes": ["The remaining notes are on the crystal's structure and ground state.", "The gap in r²SCAN is typically 20 to 30% too narrow, by our tests."], "caution": "Some of these results are doubtful; see the notes after them.", "structure": {"cell": {"a": 11.192}, "sites": [["La", "24d", 0.2815, 0, 0.25], ["Y", "8a", 0, 0, 0], ["O", "48e", 0.0954, 0.1343, 0.6266]], "relaxed_in": "r²SCAN", "starting_structure": "an ordered model of a disordered alloy, made by putting other elements into a structure from the Materials Project or the Crystallography Open Database and relaxing it with the learned potential PET-OMat"}, "values": {"host_band_gap_eV": 4.52, "stable_charges": [1, 0], "further_charges_may_be_stable": true, "transition_levels": [{"charges": "+1/0", "above_valence_band_eV": null, "below_conduction_band_eV": null}], "formation_energy_with_fermi_level_at_valence_band_top_eV": {"+1": -2.39, "0": null}, "formation_energy_with_fermi_level_in_mid_gap_eV": -0.12, "growth_for_these_energies": {"favours_the_defect": "most", "chemical_potentials_from_elements_at_0_K_eV": {"Cl": -4.39, "O": -6.14}, "in_equilibrium_with": ["the phases into which the crystal would decompose, in its place", "elemental La", "solid La₂O₃ from the Materials Project", "solid LaOCl from the Materials Project"]}}, "ground_state": {"method": "r²SCAN", "program": "our DFT code", "energy_above_hull_meV_per_atom": 23, "magnetic_order": "none"}, "notes_on_the_results": {"notes": ["Charges from +1 to −1 were calculated, in a supercell of 80 atoms whose images lie 11.2 Å apart. There, at one mean-value k-point, away from Γ, VASP relaxed 14 defect structures with PBEsol, and then, with r²SCAN, the best at each charge that the defect held. A relaxation stops, often at its first step in the second functional, once it is predicted to gain under 4 meV more in the first or 8 meV in the second, and that gain is counted. One that runs out of steps may have up to 50 meV left. The size correction (after Kumagai and Oba) uses a static permittivity of 16.4.", "Aligned by the mean electrostatic potential, HSE06's valence-band top lies 0.69 eV below r²SCAN's, and its conduction-band bottom 0.33 eV above r²SCAN's, whose gap is 3.50 eV with the supercell's settings. Unless it is said below, a deep level stays put while those edges move, so its depth changes by that edge's shift.", "With r²SCAN, VASP also relaxed the states that are stable or nearly so in a larger supercell, of 160 atoms whose images lie 15.8 Å apart, and corrected them likewise. That changed their energies by −0.05 eV at +1. The results include those changes, while the structures and any other state's energy are the first cell's. Counting from the valence-band top, the first cell alone gave (+1/0) not settled.", "The level (+1/0) isn't settled: at a charge of 0, the search for a trapped electron found only one that has at most a quarter of its orbital on any one atom, and whose depth this method can't give. Such a carrier can still be a small polaron that one atom shares with its neighbours. By r²SCAN or r²SCAN+rVV10, with the self-interaction taken out, most that we examined had over two thirds of their orbital on seven atoms. It isn't known whether the defect can turn negative.", "At a charge of +1, it has 1 Y at 2.63 Å, 3 La at 2.72 to 2.94 Å and 2 O at 2.96 to 3.03 Å, where O had 1 Y at 2.33 Å, 3 La at 2.41 to 2.46 Å and 1 O at 2.97 Å, and lies 0.4 Å off the site.", "These energies put the crystal 23 meV per atom above its competing phases of other formulas, which is within the functional's error, so it is taken as level with them, which narrows the chemical potentials' range or fixes them.", "Much of the conduction-band bottom lies on La, whose 4f levels r²SCAN misplaces, so the defect's levels are less sure than usual. At a charge of −1 the extra electrons spread widely from each of the search's usual starting structures that settled in PBEsol, whose conduction band lies too low. So four distorted starting structures were relaxed again at a k-point where that band lies 0.46 eV higher. The lowest structure that kept those electrons localised gave no such state back at the usual k-point, with its atoms held. A DX centre isn't ruled out.", "These further numbers aren't settled. A state at a charge of 0 isn't counted, since a carrier might trap itself more deeply. If it is counted, then by r²SCAN's own states, at +1 and 0, (+1/0) lies 0.44 eV below the conduction-band bottom. At a charge of 0 the search for a trapped electron found one that is bound by 0.59 eV, but only 24% of it lies on its leading atom. The distortion that traps the electron costs 0.85 eV, so that its light would peak at 3.09 eV.", "These numbers aren't settled, and are only for information. With the Fermi level at the valence-band top, the formation energy came out at 2.10 eV or less at a charge of 0. A bound isn't a run's energy, but that of the next charge with a weakly bound carrier added.", "Cl₂ and O₂ are taken as no richer than at 1000 K and 1 bar, and all else is at 0 K. With the Fermi level less than 2.39 eV above the valence-band top its energy is below zero, so it would form until it had pushed the Fermi level back. The supercell's shape and volume were held, and the strain around this Cl reaches its images, so the formation energies may be too high or too low.", "Only the nearest neighbours are listed, so longer bonds may be left out. HSE06 often makes so wide a gap too narrow, by a few tenths of an eV or, in the widest, by over 2 eV, so levels may lie further from one edge or both than is given, and one just inside the true gap may be missed. The edges' error also passes into the formation energies of charged states, and of those with a shallow or localised carrier.", "The remaining notes are on the crystal's structure and ground state.", "Another structure of this formula, one built by analogy in space group R-3, lies 20 meV per atom below the crystal."]}, "run_times": {"this_property": ["Our DFT code, r²SCAN single point (40 atoms, 3×3×3 k-mesh): 16 s on 4 vCPUs (AMD EPYC).", "Our DFT code, HSE06 single point with band energies (40 atoms, 2×2×2 k-mesh, bands at 1 k-point): 2.9 min on 16 vCPUs (AMD EPYC).", "Our DFT code, r²SCAN single point with band energies (40 atoms, 3×3×3 k-mesh, bands at 4 k-points): 8 s on 16 vCPUs (AMD EPYC).", "Our DFT code, r²SCAN DFPT Γ-point phonons, permittivity and Born charges with their ground state (40 atoms, 3×3×3 k-mesh, further k-points of its own for the field's response): 2.1 min on 16 vCPUs (AMD EPYC).", "pydefect, finite-size charge corrections, 22 runs: 2 to 5 s each on 4 vCPUs, summing to 73 s.", "Its runs, timed or not, include those on the perfect crystal, and any on an element, but not those behind its hull of competing phases."]}}